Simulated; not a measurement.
{"formula": "Hf2ZrMo", "space_group": "P4/mmm", "property": "Bader charges", "method": {"name": "r²SCAN, with Bader's analysis of the density", "program": "our DFT code", "known_error": "In our tests on over 100 crystals, our DFT code's and VASP's mean charges of an element differed by 0.01 e in the median, and by about 0.3 e at most, in perchlorates, where our DFT code's match a calculation with all the electrons."}, "notes": ["A Bader charge is not an oxidation state: in a salt it's usually smaller, and in an alloy it also counts how the atoms share the space.", "Our own script averages the atoms' charges, and gives any maximum of the density on a bond between two like atoms of a non-metal or metalloid to those atoms.", "Electrons between the atoms, as in an electride, count as an atom's unless the density has a maximum there.", "The values leave out spin–orbit coupling."], "structure": {"cell": {"a": 3.357, "c": 7.301}, "sites": [["Hf", "2g", 0, 0, 0.2871], ["Zr", "1c", 0.5, 0.5, 0], ["Mo", "1d", 0.5, 0.5, 0.5]], "relaxed_in": "r²SCAN", "starting_structure": "a calculated one from the Alexandria database"}, "values": {"mean_charges_e": {"Hf": 0.57, "Zr": 0.22, "Mo": -1.36}, "mean_basin_volumes_Å3": {"Hf": 18.7, "Zr": 22.0, "Mo": 22.9}}, "ground_state": {"method": "r²SCAN", "program": "our DFT code", "energy_above_hull_meV_per_atom": 99, "magnetic_order": "none"}, "run_times": {"this_property": ["Our DFT code, r²SCAN single point with Bader charges (4 atoms, 2,560 k-points): 26 s on 4 vCPUs (AMD EPYC)."]}}